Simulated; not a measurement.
{"formula": "Ba2VN3", "space_group": "Cmce", "property": "surface energy and band edges", "of": {"face": "(0 0 1)", "termination": "N, with Ba at 0.26 Å beneath it as cut"}, "method": {"name": "r²SCAN on a slab, with HSE06 for the band edges that are marked so", "program": "dft", "known_error": "In our tests on ten faces, ionisation energies were on average 0.4 eV off in HSE06 and 0.8 in r²SCAN, and up to 1.1 and 1.7 too low (MgO), and seven faces' affinities 0.3 and 0.4 eV off on average, and up to 0.9 and 1.2; the surface energy is untested."}, "notes": ["The cut breaks 17.6 Ba–N (2.80 to 2.93 Å) bonds per nm², for the two new faces together.", "The slab is bare and stoichiometric. A learned potential (PET-OMat) chose its cut and starting positions, from which r²SCAN relaxed it, with its middle held. A reconstruction may have been missed.", "The remaining notes are on the crystal's structure and ground state.", "The gap in r²SCAN is typically 20 to 30% too narrow, by our tests."], "caution": "The crystal's structure or ground state is in some doubt; see the notes after the results.", "values": {"surface_energy_J_per_m2": 0.79, "ionisation_energy_eV": 3.61, "electron_affinity_eV": 1.82, "ionisation_energy_hse06_eV": 3.94, "electron_affinity_hse06_eV": 1.54, "gap_at_face_eV": 1.78, "tensile_surface_stress_averaged_over_directions_N_per_m": 1.3, "outer_atoms_move_out_from_slab_middle_A": {"N": -0.1}}, "structure": {"cell": {"a": 5.885, "b": 11.576, "c": 12.998}, "sites": [["Ba", "8f", 0, 0.0558, 0.1456], ["Ba", "8f", 0, 0.1411, 0.5775], ["V", "8f", 0, 0.245, 0.3321], ["N", "8e", 0.25, 0.277, 0.25], ["N", "8f", 0, 0.0961, 0.3658], ["N", "8f", 0, 0.1665, 0.9426]], "relaxed_in": "r²SCAN", "starting_structure": "a calculated one from the Materials Project", "slab": {"atoms": 48, "thickness_A": 26.0, "surface_cell": {"a": 5.89, "b": 6.49, "gamma": 63.1}}}, "ground_state": {"method": "r²SCAN", "program": "dft", "energy_above_hull_meV_per_atom": 0, "magnetic_order": "none"}, "notes_on_the_results": {"notes": ["The remaining notes are on the crystal's structure and ground state.", "Learned potentials relaxed some other structures of this formula and put them higher, and DFT didn't calculate them, so one may still be lower."]}, "run_times": {"this_property": ["The learned potential PET-OMat, first guess at the structure, which DFT may not use (24 atoms): 7 s on 4 vCPUs (Intel Xeon).", "The learned potential PET-OMat, screening and relaxations of candidate slabs, 3 runs (at most 128 atoms): from 39 s (1 face) to 6.2 min (14 faces) on 16 vCPUs (Intel Xeon), summing to 8.8 min.", "r²SCAN relaxation in a fixed cell, 6 runs (cell with vacuum): from 14 s (24 atoms, 9 k-points, 6 steps) to 60 s (72 atoms, 9 k-points, 8 steps) on 16 vCPUs (AMD EPYC), summing to 3.5 min.", "r²SCAN single point, 5 runs (cell with vacuum): from 20 s (48 atoms, 8 k-points) to 38 s (72 atoms, 8 k-points) on 16 vCPUs (AMD EPYC), summing to 2.4 min.", "r²SCAN single point, 7 runs: from 10 s (24 atoms, 9 k-points, cell with vacuum) to 31 s (24 atoms, 40 k-points) on 4 vCPUs (AMD EPYC), summing to 2.9 min.", "r²SCAN single point with band energies, 3 runs (cell with vacuum): from 56 s (48 atoms, 16 k-points, bands at 26 k-points) to 92 s (72 atoms, 8 k-points, bands at 18 k-points) on 16 vCPUs (AMD EPYC), summing to 3.7 min.", "r²SCAN single point with band energies (24 atoms, 24 k-points, bands at 1 k-point): 16 s on 4 vCPUs (AMD EPYC).", "HSE06 single point with band energies (24 atoms, 24 k-points, bands at 1 k-point): 30 s on 16 vCPUs (AMD EPYC).", "HSE06 single point, 3 runs (cell with vacuum): from 4.1 min (24 atoms, 9 k-points) to 16 min (48 atoms, 3 k-points) on 16 vCPUs (AMD EPYC), summing to 29 min.", "Together these used 13 vCPU-hours.", "These runs were for 3 cuts of its faces together."]}}